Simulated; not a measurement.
{"subject": "A step of wet etching: the Si–Si bond of SiH–Si at a corner of a ten-atom cage cut from silicon and capped with H, as on a (111) face, attacked in water by OH⁻, with 3 further water molecules", "context": "The cluster is a free molecule that stands for one site of silicon, with no lattice to hold it. The etchant is met in TMAH, KOH and ammonia baths. Clusters and etchants are crossed systematically, so this needn't be a workable etch, and one step's rate isn't a film's etch rate.", "cluster_smiles": "[SiH2]1[SiH]2[SiH2][SiH]3[SiH2][SiH]1[SiH2][SiH:1]([SiH2]2)[SiH2:2]3", "etchant_smiles": "[OH-:3]", "numbered_atoms": "1 is the centre, 2 leaves it, and 3 or an atom like it attacks. Protons on N, O, S and halogens are free to move, so the names are of the starting forms.", "total_charge": -1, "method": {"search": "A learned potential (OrbMol-v2), with a correction for the solvent that we fitted to DFT, searched at random for the complexes, intermediates and saddles, with protons passing directly or by way of the other molecules. It kept only paths on which the named etchant breaks the named bond, though a water may bind the centre too, and which leave the cluster's other bonds whole. So an attack by another of the molecules, on another bond or on a capping group may be faster. Most of that search ran on a quicker network that we taught to copy the potential, which then refined the lowest. All structures are closed shells, so no path by way of radicals, or of the solid's own electrons and holes, was searched.", "structures_and_vibrations": "B3LYP-D4 in PySCF, in a C-PCM continuum of water with SMD's radii (but at least 2 Å for metals), then converged the lowest candidates, followed each saddle downhill to both its ends by relaxations in short steps, and gave the vibrations, by differences of its forces. Its basis is def2-SVP on H to F, and def2-TZVP on heavier atoms without the main groups' f functions, with diffuse functions on N, chalcogens and halogens. Every structure, vibration and energy here is from DFT or beyond. ", "energies": "Final energies are single points by PySCF, in the def2-TZVPD basis with density fitting, in SMD's continuum of water at 25 °C, with SMD18's radii for Br and I and at least 2 Å for each metal. Elements past Kr have def2's scalar-relativistic core potentials, and there is no other relativity, no spin–orbit coupling and no counterpoise correction. The second continuum is C-PCM, with 1.2 times the van der Waals radii (1.32 Å for H, and at least 2.4 Å for metals) and no surface tensions. The values in a vacuum are on the same structures. There most ions with two or more negative charges don't bind their last electrons, which only the basis holds in. CCSD(T) is a composite estimate of its basis limit in a vacuum, with ωB97M-V's solvation energy added: Hartree–Fock in quadruple zeta, MP2's correlation extrapolated from triple and quadruple zeta (both by PySCF), and Psi4's DLPNO-CCSD(T) less its local MP2 in triple zeta, with its normal cut-offs, but for a tight one on pairs and looser ones on triples. The bases are jun-cc-pV(n+d)Z for H, B to F and Al to Cl, cc-pwCVnZ for the d block, and aug-cc-pwCVnZ less its highest diffuse shell for the heavier p block, with core potentials from Cu on. The d block's outer cores and the heavier p block's d shells are correlated, and other cores are frozen. On 14 small reactions of ours, the local approximation was 0.014 eV (0.6% of their mean size) from canonical CCSD(T) on average, and at most 0.04 eV (3%), and bound every complex a little too weakly.", "charges_and_bond_orders": "Charges, Wiberg's bond orders (both in intrinsic atomic orbitals) and frontier levels are ωB97M-V's in SMD. Atoms are numbered by their lines in that point's own structure, and angles are in degrees.", "free_energies": "A free energy adds to each method's energy the zero-point and thermal terms of a rigid rotor and harmonic oscillator, with Grimme's free-rotor entropy for soft modes, at 1 mol/L. Each state is the lowest arrangement that was found for it, with no symmetry number or entropy of conformers, so values are for one bond. Changes of conformer and of hydrogen bonds, the moves of protons away from an intermediate's centre or within the reactants' and products' complexes, and a metal's uptake of water are all taken to be fast.", "barriers_and_rates": "The barrier is the largest rise in free energy along the path, from the separate reactants, their complex, or any intermediate that is reached before that rise's top. B3LYP-D4, with estimated thermal terms, judges which minima off the path are so reached. But where such a minimum seemed deep enough to raise the barrier, and its way in lay within about 30 kJ/mol of that top, ωB97M-V at 25 °C settles it for all methods. Every method's barrier is along the path that is lowest by ωB97M-V, which needn't be its own lowest. Rates are Eyring's, with no tunnelling or recrossing. The continuum is that of pure water at 25 °C at every temperature, which is a rough stand-in for a hot or concentrated bath, and its own entropy is counted in the energy. Bringing molecules together costs a gas's entropy here, so a barrier from the separate reactants probably grows too fast with temperature, by roughly 15 kJ/mol in 100 K, and these rates give no reliable activation energy."}, "known_errors": "These calculations missed their check against measurements, in every method. On 31 measured rates of molecules in water, ωB97M-V's barriers are 13 kJ/mol (17%) off on average, which is over a hundredfold in rate. It orders 49 of 53 clearly different pairs of molecules' rates rightly, but its differences are about as far off as the measured ones are large. Against 19 etch rates of Si, Ge and their compounds, each taken as one site's barrier, it's 27 kJ/mol (30%) off, and orders only 16 of 21 clear pairs rightly, so it doesn't predict selectivities. Its 22 activation energies are 30 kJ/mol (51%) too low on average. No molecule tested an oxidation, fluoride's attack on Si, or any bond of Si or Ge but Si–O, and nothing tested HfO₂, ZrO₂, a low-k film or any III–V compound but AlN. For Si–Si and Si–H bonds, ωB97M-V's barriers are 4 kJ/mol (5%) off on average against five etch rates of silicon, in baths with no oxidant. Water's own path also runs in such a bath, so a barrier above water's doesn't mean that this etchant slows the step. In our own tests, three new searches in place of the one, with an earlier and less thorough way of following them up, moved 102 barriers by 4 kJ/mol (6%) on average, 13 of them by over 10, and by at most 26. Converging and vibrating the structures again in a triple-zeta basis on every atom moved 21 smaller cases' barriers by 1.2 kJ/mol (1.4%) on average, and by at most 4. The forces leave out the grid's response. Adding it, on a finer grid, moved 34 structures' free energies by 0.3 kJ/mol on average (0.4% of a typical barrier), and by at most 3.", "separate_reactants": {"about": "The zero of every level is the cluster alone at 1 mol/L, and the etchant together with its waters at 1 mol/L, each in the continuum.", "cluster": {"centre": "Si8", "centre's_charge": 0.03, "centre's_neighbours": [{"atoms": "Si8–Si10", "group": "SiH₂(Si), which leaves", "length_ang": 2.347, "bond_order": 0.99, "charge": 0.24}, {"atoms": "Si8–Si7", "group": "SiH₂(Si)", "length_ang": 2.347, "bond_order": 0.99, "charge": 0.24, "angle_from_the_leaving_atom": 109}, {"atoms": "Si8–Si9", "group": "SiH₂(Si)", "length_ang": 2.347, "bond_order": 0.99, "charge": 0.24, "angle_from_the_leaving_atom": 109}, {"atoms": "Si8–H22", "group": "H", "length_ang": 1.492, "bond_order": 0.96, "charge": -0.08, "angle_from_the_leaving_atom": 110}], "highest_filled_eV": -9.508, "lowest_empty_eV": 0.382}, "etchant_with_its_waters": {"molecules": "OH⁻ + 3 H₂O", "highest_filled_eV": -9.85}}, "mechanism": "associative: the centre takes a new group, and the bond breaks afterwards", "lowest_path_found": [{"point": "the reactants' complex", "molecules": "Si₁₀H₁₆ + OH⁻ + 3 H₂O", "free_energy_at_25_C_kJ_per_mol": {"ωB97M-V": 28.7, "PBE0-D3(BJ)": 29.2, "r²SCAN-D4": 28.6, "LC-ωPBE-D3(BJ)": 30.2, "ωB97M-V in C-PCM": 38.4}, "energy_without_thermal_terms_by_ωB97M-V_kJ_per_mol": -24.0, "centre": "Si8", "centre's_charge": 0.03, "centre's_neighbours": [{"atoms": "Si8–Si10", "group": "SiH₂(Si), which leaves", "length_ang": 2.346, "bond_order": 0.99, "charge": 0.24}, {"atoms": "Si8–Si7", "group": "SiH₂(Si)", "length_ang": 2.348, "bond_order": 0.99, "charge": 0.24, "angle_from_the_leaving_atom": 108}, {"atoms": "Si8–Si9", "group": "SiH₂(Si)", "length_ang": 2.347, "bond_order": 0.99, "charge": 0.24, "angle_from_the_leaving_atom": 111}, {"atoms": "Si8–H26", "group": "H", "length_ang": 1.492, "bond_order": 0.96, "charge": -0.08, "angle_from_the_leaving_atom": 110}], "imaginary_modes_counted_as_real_per_cm": ["28i"]}, {"point": "saddle 1", "what": "Between the two ends of its descents, Si8–O14 forms.", "unstable_mode_per_cm": "106i", "that_mode_mostly_changes": ["Si8–O14"], "free_energy_at_25_C_kJ_per_mol": {"ωB97M-V": 56.9, "PBE0-D3(BJ)": 60.0, "r²SCAN-D4": 55.9, "LC-ωPBE-D3(BJ)": 64.5, "ωB97M-V in C-PCM": 54.5}, "energy_without_thermal_terms_by_ωB97M-V_kJ_per_mol": -10.1, "centre": "Si8", "centre's_charge": 0.16, "centre's_neighbours": [{"atoms": "Si8–Si10", "group": "SiH₂(Si), which leaves", "length_ang": 2.34, "bond_order": 0.99, "charge": 0.24}, {"atoms": "Si8–Si7", "group": "SiH₂(Si)", "length_ang": 2.341, "bond_order": 0.99, "charge": 0.24, "angle_from_the_leaving_atom": 119}, {"atoms": "Si8–Si9", "group": "SiH₂(Si)", "length_ang": 2.401, "bond_order": 0.9, "charge": 0.15, "angle_from_the_leaving_atom": 100}, {"atoms": "Si8–O14", "group": "OH", "length_ang": 2.546, "bond_order": 0.11, "charge": -0.92, "hydrogen_bonds_accepted": 2, "angle_from_the_leaving_atom": 82}, {"atoms": "Si8–H26", "group": "H", "length_ang": 1.486, "bond_order": 0.94, "charge": -0.1, "angle_from_the_leaving_atom": 117}]}, {"point": "intermediate 1", "what": "an adduct", "molecules": "Si₁₀H₁₇O⁻ + 3 H₂O", "free_energy_at_25_C_kJ_per_mol": {"ωB97M-V": 27.3, "PBE0-D3(BJ)": 35.0, "r²SCAN-D4": 35.1, "LC-ωPBE-D3(BJ)": 48.5, "ωB97M-V in C-PCM": 23.6}, "energy_without_thermal_terms_by_ωB97M-V_kJ_per_mol": -44.3, "centre": "Si8", "centre's_charge": 0.52, "centre's_neighbours": [{"atoms": "Si8–Si10", "group": "SiH₂(Si), which leaves", "length_ang": 2.862, "bond_order": 0.44, "charge": -0.13}, {"atoms": "Si8–Si7", "group": "SiH₂(Si)", "length_ang": 2.337, "bond_order": 0.97, "charge": 0.2, "angle_from_the_leaving_atom": 82}, {"atoms": "Si8–Si9", "group": "SiH₂(Si)", "length_ang": 2.339, "bond_order": 0.96, "charge": 0.19, "angle_from_the_leaving_atom": 82}, {"atoms": "Si8–O11", "group": "OH", "length_ang": 1.782, "bond_order": 0.5, "charge": -0.87, "hydrogen_bonds_accepted": 2, "angle_from_the_leaving_atom": 176}, {"atoms": "Si8–H26", "group": "H", "length_ang": 1.491, "bond_order": 0.9, "charge": -0.15, "angle_from_the_leaving_atom": 78}]}, {"point": "held point 1", "what": "No clearly lower saddle was found for this part, in which Si8–Si10 breaks. So B3LYP-D4 held that bond at a series of lengths, and relaxed each structure from its neighbour, starting from an arrangement that the learned potential had searched for. This is that scan's highest point.", "scan's_lengths_ang": [2.87, 2.92], "scan's_B3LYP-D4_energies_above_a_minimum_with_the_bond_whole_kJ_per_mol": [1.1, 0.7], "free_energy_at_25_C_kJ_per_mol": {"ωB97M-V": 23.1, "PBE0-D3(BJ)": 30.9, "r²SCAN-D4": 30.4, "LC-ωPBE-D3(BJ)": 46.1, "ωB97M-V in C-PCM": 17.4}, "energy_without_thermal_terms_by_ωB97M-V_kJ_per_mol": -45.6, "note": "By ωB97M-V, with the thermal terms, it lies under a neighbouring minimum, and so is no barrier from that side.", "centre": "Si8", "centre's_charge": 0.56, "centre's_neighbours": [{"atoms": "Si8–Si10", "group": "SiH₂(Si), which leaves", "length_ang": 2.866, "bond_order": 0.41, "charge": -0.15}, {"atoms": "Si8–Si7", "group": "SiH₂(Si)", "length_ang": 2.337, "bond_order": 0.97, "charge": 0.2, "angle_from_the_leaving_atom": 82}, {"atoms": "Si8–Si9", "group": "SiH₂(Si)", "length_ang": 2.342, "bond_order": 0.96, "charge": 0.17, "angle_from_the_leaving_atom": 81}, {"atoms": "Si8–O11", "group": "OH", "length_ang": 1.747, "bond_order": 0.54, "charge": -0.92, "hydrogen_bonds_accepted": 1, "angle_from_the_leaving_atom": 175}, {"atoms": "Si8–H26", "group": "H", "length_ang": 1.493, "bond_order": 0.89, "charge": -0.16, "angle_from_the_leaving_atom": 76}]}, {"point": "intermediate 2", "what": "an intermediate with the bond broken and a new group on the centre", "molecules": "Si₁₀H₁₇O⁻ + 3 H₂O", "free_energy_at_25_C_kJ_per_mol": {"ωB97M-V": 24.5, "PBE0-D3(BJ)": 32.1, "r²SCAN-D4": 31.7, "LC-ωPBE-D3(BJ)": 47.8, "ωB97M-V in C-PCM": 18.1}, "energy_without_thermal_terms_by_ωB97M-V_kJ_per_mol": -45.8, "centre": "Si8", "centre's_charge": 0.58, "centre's_neighbours": [{"atoms": "Si8–Si10", "group": "SiH₂(Si), which leaves", "length_ang": 2.933, "bond_order": 0.36, "charge": -0.17}, {"atoms": "Si8–Si7", "group": "SiH₂(Si)", "length_ang": 2.341, "bond_order": 0.96, "charge": 0.18, "angle_from_the_leaving_atom": 80}, {"atoms": "Si8–Si9", "group": "SiH₂(Si)", "length_ang": 2.342, "bond_order": 0.96, "charge": 0.17, "angle_from_the_leaving_atom": 80}, {"atoms": "Si8–O11", "group": "OH", "length_ang": 1.739, "bond_order": 0.56, "charge": -0.92, "hydrogen_bonds_accepted": 1, "angle_from_the_leaving_atom": 173}, {"atoms": "Si8–H26", "group": "H", "length_ang": 1.488, "bond_order": 0.91, "charge": -0.15, "angle_from_the_leaving_atom": 76}]}, {"point": "saddle 2", "what": "Between the two ends of its descents, H32 moves from O11 to Si10.", "unstable_mode_per_cm": "972i", "that_mode_mostly_changes": ["O11–H32", "Si10–H32"], "free_energy_at_25_C_kJ_per_mol": {"ωB97M-V": 53.7, "PBE0-D3(BJ)": 58.7, "r²SCAN-D4": 44.6, "LC-ωPBE-D3(BJ)": 76.2, "ωB97M-V in C-PCM": 47.9}, "energy_without_thermal_terms_by_ωB97M-V_kJ_per_mol": -1.1, "centre": "Si8", "centre's_charge": 0.71, "centre's_neighbours": [{"atoms": "Si8–Si10", "group": "SiH₂(Si), which leaves", "length_ang": 4.121, "bond_order": 0, "charge": -0.08}, {"atoms": "Si8–Si7", "group": "SiH₂(Si)", "length_ang": 2.37, "bond_order": 0.94, "charge": 0.16, "angle_from_the_leaving_atom": 77}, {"atoms": "Si8–Si9", "group": "SiH₂(Si)", "length_ang": 2.353, "bond_order": 0.94, "charge": 0.17, "angle_from_the_leaving_atom": 109}, {"atoms": "Si8–O11", "group": "OH", "length_ang": 1.644, "bond_order": 0.81, "charge": -0.94, "hydrogen_bonds_accepted": 2, "angle_from_the_leaving_atom": 41}, {"atoms": "Si8–H26", "group": "H", "length_ang": 1.496, "bond_order": 0.9, "charge": -0.15, "angle_from_the_leaving_atom": 139}], "other_changing_bonds": [{"atoms": "Si10–H32", "length_ang": 1.836, "bond_order": 0.54}, {"atoms": "O11–H32", "length_ang": 1.236, "bond_order": 0.39}]}, {"point": "the products' complex", "molecules": "Si₁₀H₁₇O⁻ + 3 H₂O", "free_energy_at_25_C_kJ_per_mol": {"ωB97M-V": -50.0, "PBE0-D3(BJ)": -27.0, "r²SCAN-D4": -42.5, "LC-ωPBE-D3(BJ)": -32.6, "ωB97M-V in C-PCM": -47.1}, "energy_without_thermal_terms_by_ωB97M-V_kJ_per_mol": -102.4, "centre": "Si8", "centre's_charge": 0.75, "centre's_neighbours": [{"atoms": "Si8–Si10", "group": "SiH₃(Si), which leaves", "length_ang": 5.224, "bond_order": 0, "charge": 0.41}, {"atoms": "Si8–Si7", "group": "SiH₂(Si)", "length_ang": 2.363, "bond_order": 0.93, "charge": 0.15}, {"atoms": "Si8–Si9", "group": "SiH₂(Si)", "length_ang": 2.363, "bond_order": 0.93, "charge": 0.15}, {"atoms": "Si8–O11", "group": "O", "length_ang": 1.618, "bond_order": 0.9, "charge": -1.02, "hydrogen_bonds_accepted": 3}, {"atoms": "Si8–H26", "group": "H", "length_ang": 1.502, "bond_order": 0.88, "charge": -0.18}]}], "barrier": {"at_25_C_kJ_per_mol": {"ωB97M-V": 56.9, "PBE0-D3(BJ)": 60.0, "r²SCAN-D4": 55.9, "LC-ωPBE-D3(BJ)": 76.2, "ωB97M-V in C-PCM": 54.5}, "range_over_the_methods_kJ_per_mol": 21.7, "that_range_as_percent_of_ωB97M-V's_barrier": 38, "by_ωB97M-V_it_runs": "from the separate reactants to saddle 1", "its_parts_by_ωB97M-V_kJ_per_mol": {"energy_in_a_vacuum": -84.1, "the_continuum": 74.0, "zero_point_energy": 9.3, "thermal_enthalpy": -2.1, "minus_T_times_entropy": 59.9}, "the_same_rise_by_the_structures'_B3LYP-D4_kJ_per_mol": 67.5}, "rates": [{"celsius": 25, "barrier_by_ωB97M-V_kJ_per_mol": 56.9, "log10_of_the_rate_per_second_with_1_mol_per_L_of_etchant": {"ωB97M-V": 2.8, "PBE0-D3(BJ)": 2.3, "r²SCAN-D4": 3.0, "LC-ωPBE-D3(BJ)": -0.6, "ωB97M-V in C-PCM": 3.3}, "log10_of_the_dilute_rate_constant_from_the_separate_reactants_by_ωB97M-V_L_per_mol_s": 2.8}, {"celsius": 80, "barrier_by_ωB97M-V_kJ_per_mol": 67.9, "log10_of_the_rate_per_second_with_1_mol_per_L_of_etchant": {"ωB97M-V": 2.8, "PBE0-D3(BJ)": 2.4, "r²SCAN-D4": 3.0, "LC-ωPBE-D3(BJ)": 0.0, "ωB97M-V in C-PCM": 3.2}}], "net_reaction": {"about": "That bond's reaction with the neutral reagent, between separate molecules in the continuum with no explicit water, each at 1 mol/L but for water, which is pure. Against eight measured equilibria, ωB97M-V's net reactions are 28 kJ/mol (109%) too favourable for the four in which HF replaces a borate's OH, and 6 (47%) off on average for the rest.", "smiles": "O + [SiH2]1[SiH]2[SiH2][SiH]3[SiH2][SiH]1[SiH2][SiH]([SiH2]2)[SiH2]3 >> O[SiH]1[SiH2][SiH]2[SiH2][SiH]([SiH3])[SiH2][SiH]([SiH2]1)[SiH2]2", "free_energy_at_25_C_kJ_per_mol": {"ωB97M-V": -21.1, "PBE0-D3(BJ)": -3.4, "r²SCAN-D4": -17.6, "LC-ωPBE-D3(BJ)": -3.9, "CCSD(T)": -12.3, "ωB97M-V in C-PCM": -22.0}, "energy_without_thermal_terms_by_ωB97M-V_kJ_per_mol": -39.2}, "other_saddles_or_held_points": {"about": "These are the structures' own B3LYP-D4 energies, with no thermal terms, above the reactants' complex. None is on the paths above.", "list": [{"between": ["the reactants' complex", "intermediate 2"], "is_a_saddle": true, "energy_kJ_per_mol": 39.1, "changing_bonds_ang": ["Si–Si 2.46", "Si–O 2.16", "O–H 1.13", "O–H 1.31"]}]}, "starts_in_the_search": 8455, "series": ["A bond at a corner of a ten-atom cage cut from silicon and capped with H, as on a (111) face, in which what changes is the centre's groups", "Si–Si bonds of a centre with H in cages cut from silicon, in which what changes is the site", "MH–M′ in a ten-atom cage, as on a (111) face, in which what changes is the elements", "SiH–Si at a corner of a ten-atom cage cut from silicon and capped with H, as on a (111) face with each etchant"], "structures_ang": {"the separate cluster": ["Si 2.608 -0.470 -0.555", "Si 1.339 -1.629 1.045", "Si -0.480 -2.666 -0.016", "Si -1.821 -1.046 -1.058", "Si -0.543 0.114 -2.649", "Si 1.279 1.159 -1.601", "Si 0.479 2.664 0.014", "Si -0.793 1.516 1.619", "Si 0.545 -0.113 2.651", "Si -2.605 0.468 0.556", "H 3.126 -1.426 -1.574", "H 3.776 0.179 0.103", "H 2.189 -2.660 1.708", "H -1.287 -3.418 0.986", "H 0.016 -3.638 -1.030", "H -2.979 -1.706 -1.727", "H -0.052 -0.833 -3.688", "H -1.392 1.138 -3.322", "H 2.089 1.896 -2.615", "H -0.364 3.701 -0.643", "H 1.624 3.352 0.674", "H -1.299 2.478 2.642", "H -0.253 -0.840 3.678", "H 1.694 0.539 3.339", "H -3.433 -0.253 1.562", "H -3.466 1.494 -0.097"], "the reactants' complex": ["Si 0.082 -2.766 2.574", "Si -0.012 -2.320 0.272", "Si -1.968 -1.098 -0.159", "Si -1.905 0.947 0.990", "Si -1.807 0.489 3.291", "Si 0.128 -0.750 3.776", "Si 2.023 0.481 3.139", "Si 1.938 0.940 0.838", "Si 1.898 -1.096 -0.329", "Si -0.001 2.194 0.422", "O -2.013 1.789 -3.221", "O 0.111 0.581 -4.158", "O 2.084 1.971 -3.155", "O -0.229 -1.983 -3.802", "H -1.105 -3.568 2.984", "H 1.301 -3.563 2.888", "H -0.047 -3.606 -0.483", "H -2.137 -0.880 -1.621", "H -3.142 -1.881 0.321", "H -3.134 1.737 0.688", "H -3.012 -0.281 3.708", "H -1.792 1.765 4.060", "H 0.184 -1.037 5.239", "H 2.077 1.756 3.907", "H 3.253 -0.296 3.457", "H 3.140 1.730 0.442", "H 1.934 -0.862 -1.795", "H 3.110 -1.883 0.039", "H 0.032 3.431 1.251", "H -0.055 2.614 -1.006", "H -1.181 1.328 -3.582", "H 0.109 0.748 -5.112", "H 1.312 1.433 -3.542", "H -1.685 2.394 -2.541", "H 1.668 2.584 -2.532", "H -1.057 -2.060 -3.306", "H -0.103 -0.982 -3.940"], "saddle 1": ["Si -0.727 3.843 1.081", "Si -2.565 2.688 0.195", "Si -3.148 1.037 1.753", "Si -1.384 -0.499 1.908", "Si 0.544 0.603 2.663", "Si 1.091 2.367 1.218", "Si 1.557 1.583 -0.950", "Si -0.116 0.123 -1.691", "Si -1.957 1.658 -1.829", "Si -1.005 -1.452 -0.207", "O 2.168 -4.701 0.009", "O 2.902 -2.038 0.485", "O 1.136 -3.915 -2.489", "O 1.798 -1.554 -1.766", "H -1.055 4.396 2.425", "H -0.360 4.990 0.202", "H -3.709 3.633 0.017", "H -3.428 1.645 3.086", "H -4.383 0.325 1.319", "H -1.741 -1.578 2.878", "H 0.330 1.125 4.043", "H 1.677 -0.365 2.732", "H 2.285 3.088 1.752", "H 2.935 1.028 -0.985", "H 1.551 2.782 -1.841", "H -0.056 -0.271 -3.123", "H -3.186 0.980 -2.348", "H -1.665 2.756 -2.802", "H -0.188 -2.678 -0.037", "H -2.336 -1.880 -0.734", "H 1.759 -4.539 -0.872", "H 2.456 -1.783 -0.414", "H 2.401 -1.574 1.171", "H 0.168 -3.938 -2.524", "H 1.379 -2.939 -2.243", "H 2.430 -1.144 -2.374", "H 2.442 -3.798 0.293"], "intermediate 1": ["Si 0.528 -0.363 2.536", "Si -1.758 0.086 2.292", "Si -2.938 -1.939 2.182", "Si -2.227 -3.090 0.270", "Si -0.002 -3.675 0.702", "Si 1.264 -1.701 0.761", "Si 1.129 -0.507 -1.261", "Si -0.696 0.943 -1.433", "Si -2.119 1.390 0.369", "Si -2.163 -1.513 -1.487", "O 0.224 2.466 -1.522", "O 2.031 2.985 0.452", "O 4.274 2.677 -1.097", "O 2.401 2.801 -3.243", "H 1.299 0.915 2.568", "H 0.782 -1.049 3.836", "H -2.220 0.871 3.479", "H -2.729 -2.711 3.443", "H -4.397 -1.629 2.109", "H -3.037 -4.346 0.141", "H 0.541 -4.552 -0.377", "H 0.174 -4.420 1.984", "H 2.704 -2.038 0.989", "H 2.440 0.201 -1.398", "H 1.090 -1.487 -2.385", "H -1.358 1.006 -2.767", "H -3.543 1.225 -0.044", "H -2.002 2.819 0.812", "H -3.637 -1.279 -1.760", "H -1.797 -2.382 -2.675", "H 1.599 2.663 -2.690", "H 1.334 2.789 -0.225", "H -0.320 3.262 -1.636", "H 1.895 2.330 1.153", "H 3.517 2.739 -0.462", "H 3.133 2.755 -2.592", "H 4.582 1.761 -1.025"], "held point 1": ["Si 1.192 -0.845 2.186", "Si -1.064 -0.240 2.034", "Si -2.376 -2.185 1.994", "Si -1.835 -3.377 0.052", "Si 0.363 -4.114 0.389", "Si 1.762 -2.230 0.385", "Si 1.611 -1.034 -1.634", "Si -0.087 0.567 -1.739", "Si -1.405 1.091 0.125", "Si -1.730 -1.781 -1.687", "O 0.928 1.979 -1.909", "O 2.522 2.607 0.173", "O -0.304 4.480 -1.748", "O 0.875 4.726 0.738", "H 2.051 0.377 2.180", "H 1.458 -1.544 3.477", "H -1.416 0.575 3.238", "H -2.156 -2.962 3.250", "H -3.814 -1.783 1.993", "H -2.731 -4.577 -0.037", "H 0.799 -5.025 -0.712", "H 0.548 -4.871 1.662", "H 3.183 -2.664 0.554", "H 2.964 -0.420 -1.842", "H 1.459 -2.017 -2.746", "H -0.841 0.624 -3.026", "H -2.855 1.033 -0.226", "H -1.178 2.501 0.584", "H -3.198 -1.451 -1.892", "H -1.486 -2.664 -2.899", "H 1.489 3.955 0.636", "H 1.971 2.297 -0.597", "H 0.455 2.842 -1.959", "H 2.474 1.890 0.825", "H 0.093 4.662 -0.860", "H 0.208 4.426 1.375", "H 0.072 5.153 -2.335"], "intermediate 2": ["Si -1.916 -1.245 1.374", "Si -2.254 0.415 -0.240", "Si -3.038 -0.577 -2.217", "Si -1.360 -2.001 -3.018", "Si -1.242 -3.735 -1.448", "Si -0.407 -2.836 0.552", "Si 1.707 -1.844 0.277", "Si 1.741 0.407 -0.361", "Si -0.257 1.611 -0.570", "Si 0.660 -0.803 -2.804", "O 2.547 1.178 0.973", "O 2.606 3.875 1.063", "O 0.763 3.816 3.099", "O 1.081 1.088 3.329", "H -3.210 -1.894 1.735", "H -1.379 -0.636 2.629", "H -3.281 1.373 0.276", "H -3.338 0.507 -3.200", "H -4.333 -1.270 -1.947", "H -1.807 -2.575 -4.331", "H -0.312 -4.811 -1.904", "H -2.555 -4.396 -1.186", "H -0.269 -3.927 1.568", "H 2.399 -2.023 1.599", "H 2.498 -2.676 -0.677", "H 2.752 0.741 -1.400", "H -0.311 2.732 0.426", "H -0.329 2.287 -1.899", "H 0.532 0.205 -3.931", "H 1.646 -1.768 -3.435", "H 2.075 1.072 1.833", "H 3.490 4.163 1.337", "H 2.668 2.885 0.974", "H 1.418 3.926 2.364", "H -0.091 4.047 2.705", "H 0.241 0.635 3.159", "H 0.866 2.054 3.299"]}, "run_times": ["search by a learned potential (OrbMol-v2) plus a model of solvation (37 atoms): 1,016 s on 32 vCPUs (AMD EPYC).", "convergence of saddles, with the descents to their ends, by B3LYP-D4 in C-PCM water, in PySCF, 4 runs (37 atoms): 1,749 to 7,507 s each on 16 vCPUs (AMD EPYC, Intel Xeon).", "relaxation of the lowest candidates by B3LYP-D4 in C-PCM water, in PySCF, 6 runs (26 to 37 atoms): 52 to 1,647 s each on 16 vCPUs (AMD EPYC, Intel Xeon).", "vibrations by B3LYP-D4 in C-PCM water, in PySCF, 18 runs (26 to 37 atoms): 543 to 1,494 s each on 32 vCPUs (AMD EPYC, Intel Xeon).", "def2-TZVPD single points in PySCF, in four functionals in SMD water, and in ωB97M-V also in C-PCM and a vacuum, 10 runs (29 to 37 atoms): 528 to 2,072 s each on 8 vCPUs (AMD EPYC, Intel Xeon).", "search by a learned potential (OrbMol-v2) plus a model of solvation, 5 runs (11 to 37 atoms): 37 to 714 s each on 16 vCPUs (AMD EPYC).", "relaxed scan of a bond by B3LYP-D4 in C-PCM water, in PySCF (37 atoms): 395 s on 16 vCPUs (AMD EPYC).", "relaxation of the lowest candidates by B3LYP-D4 in C-PCM water, in PySCF, 2 runs (3 to 11 atoms): 17 to 108 s each on 4 vCPUs (AMD EPYC).", "vibrations by B3LYP-D4 in C-PCM water, in PySCF, 2 runs (3 to 11 atoms): 7 to 101 s each on 4 vCPUs (AMD EPYC).", "search by a learned potential (OrbMol-v2) plus a model of solvation (3 atoms): 10 s on 4 vCPUs (AMD EPYC).", "def2-TZVPD single points in PySCF, in four functionals in SMD water, and in ωB97M-V also in C-PCM and a vacuum, 3 runs (3 to 26 atoms): 18 to 874 s each on 4 vCPUs (AMD EPYC)."]}